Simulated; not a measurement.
{"formula": "TiTaB", "space_group": "Cmcm", "property": "plasma frequency and Fermi velocity", "method": {"name": "r²SCAN", "program": "The DFT code and BoltzTraP2 26.3.1", "known_error": "In our tests on 28 metals, its plasma frequencies missed the measured ones by 13% in the median and were mostly too high, most of all in the magnets Fe and FeSn, at 1.7 and 2.6 times the measured."}, "notes": ["BoltzTraP2 interpolated the bands from 440 irreducible k-points. The sums over the Fermi surface are at 300 K, without spin–orbit coupling. The plasma frequency is Drude's, unscreened. All electrons are taken to have one mean free path λ, which isn't calculated. Correlations that make electrons heavier are left out."], "values": {"plasma_frequency_eV": 5.4, "rms_fermi_velocity_1e5_m_per_s": 3.98, "resistivity_times_mean_free_path_1e-16_ohm_m2": 7.25, "lowest_plasma_frequency_eV": 3.39, "highest_plasma_frequency_eV": 7.04, "resistivity_times_mean_free_path_along_best_axis_1e-16_ohm_m2": 4.41, "resistivity_times_mean_free_path_along_worst_axis_1e-16_ohm_m2": 15.7}, "structure": {"cell": {"a": 3.293, "b": 15.553, "c": 3.075}, "sites": [["Ti", "4c", 0, 0.0799, 0.25], ["Ta", "4c", 0, 0.3047, 0.25], ["B", "4c", 0, 0.4693, 0.25]], "relaxed_in": "r²SCAN", "starting_structure": "a calculated one from the Alexandria database"}, "ground_state": {"method": "r²SCAN", "program": "dft", "energy_above_hull_meV_per_atom": 73, "magnetic_order": "none"}, "notes_on_the_results": {"notes": ["The plasma frequency is 7.04 eV along c, 5.13 along a and 3.39 along b, with a root mean square of 5.40. On their own k-mesh, these sums have 0.92 states per eV and atom at the Fermi level.", "The resistivity times λ is 4.41 × 10⁻¹⁶ Ω m² along c, 8.09 along a and 15.7 along b, with a harmonic mean of 7.25."]}, "run_times": {"this_property": ["r²SCAN single point with band energies, 2 runs (6 atoms, 576 k-points): 11 s (bands at 162 k-points) and 15 s (bands at 320 k-points) on 4 vCPUs (AMD EPYC).", "r²SCAN single point with band energies (6 atoms, 576 k-points, bands at 440 k-points): 6 s on 16 vCPUs (AMD EPYC).", "BoltzTraP2, band interpolation and Boltzmann transport, 2 runs (6 atoms, 6 bands): 6 s (162 irreducible k-points) and 7 s (440 irreducible k-points) on 4 vCPUs (AMD EPYC).", "Together these used 4.2 vCPU-minutes."]}}